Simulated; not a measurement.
{"formula": "HgGa2Se3S", "space_group": "P1", "property": "effective masses", "method": {"name": "r²SCAN+rVV10 without spin–orbit coupling or phonons, as the bare bands' conductivity masses, averaged over each edge's carriers at 300 K", "program": "The DFT code and BoltzTraP2 26.3.1", "known_error": "In our tests against HSE06 with spin–orbit coupling, r²SCAN's mean masses were 8% off for the electrons of 12 semiconductors and 13% off for the holes of nine, which were mostly too light."}, "notes": ["A carrier's mass is the harmonic mean over directions.", "The distance to the next band is the least at one k-point, among the states within 0.1 eV of the edge.", "Spin–orbit coupling on its heavy atoms can change the masses markedly.", "The remaining notes are on the crystal's structure and ground state.", "The gap in r²SCAN+rVV10 is typically 20 to 30% too narrow, by our tests."], "values": {"electron_mass_mₑ": 0.17, "electron_masses_by_direction_mₑ": {"at 15° from [1−10]": 0.14, "at 13° from [110]": 0.15, "at 8° from the normal to the ab plane": 0.24}, "electron_density_of_states_mass_mₑ": 0.16, "effective_density_of_conduction_states_at_300_K_per_cm3": 1.7e+18, "conduction_bottom_at": "Γ", "distance_to_the_next_conduction_band_eV": 1.58, "hole_mass_mₑ": 0.76, "hole_masses_by_direction_mₑ": {"at 22° from [1−1−1]": 0.48, "at 18° from the normal to the bc plane": 0.96, "at 6° from [01−1]": 1.2}, "hole_density_of_states_mass_mₑ": 1.0, "effective_density_of_valence_states_at_300_K_per_cm3": 2.6e+19, "valence_top_at": "Γ", "distance_to_the_next_valence_band_eV": 0.0}, "structure": {"cell": {"a": 5.682, "b": 5.729, "c": 6.647, "alpha": 115.34, "beta": 114.49, "gamma": 90.75}, "sites": [["Hg", "1a", 0, 0, 0], ["Ga", "1a", 0.2508, 0.741, 0.4942], ["Ga", "1a", 0.4926, 0.4952, 0.0028], ["Se", "1a", 0.1141, 0.576, 0.7174], ["Se", "1a", 0.5998, 0.1371, 0.7192], ["Se", "1a", 0.8617, 0.8769, 0.2837], ["S", "1a", 0.3974, 0.4049, 0.2683]], "relaxed_in": "r²SCAN+rVV10", "starting_structure": "a calculated one from the Open Quantum Materials Database"}, "ground_state": {"method": "r²SCAN+rVV10", "program": "dft", "energy_above_hull_meV_per_atom": 3, "magnetic_order": "none"}, "run_times": {"this_property": ["r²SCAN+rVV10 single point with band energies, 5 runs (7 atoms, 4×4×4 k-mesh): from 8 s (bands at 264 k-points) to 21 s (bands at 295 k-points) on 16 vCPUs, summing to 81 s.", "BoltzTraP2, band interpolation and Boltzmann transport (7 atoms, 4 bands, 697 irreducible k-points): 16 s on 4 vCPUs (AMD EPYC).", "Together these used 23 vCPU-minutes."]}}